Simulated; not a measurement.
{"formula": "SrLa3Pd8", "space_group": "R3m", "property": "relaxed structure and formation energy", "method": {"name": "r²SCAN", "program": "dft", "known_error": "On alloys and other crystals with few anions or none in our tests, it missed measured formation enthalpies by 0.05 eV per atom and volumes by 1.5% on average. Its competing phases and elements may have used any of our builds. Put on one zero, their energies agreed within 0.13 meV per atom in nine of ten, but about one magnetic run in fifty ended in another state."}, "notes": ["A learned potential took the relaxation's first steps, and DFT finished it. No distortion of lower symmetry was looked for, except any that an order of spins or orbitals brings, so the crystal may be unstable against one.", "The hull is built from a list of measured and predicted phases of these elements, in the same method. Most of those were relaxed by a learned potential and then loosely by DFT, which in a few left the potential's cell as it was.", "In our tests the cohesive energies of 22 transition metals missed by 0.4 eV per atom on average, and a compound carries its elements' errors in proportion.", "The states at the Fermi level are averaged over about 0.1 eV.", "A label such as La1 counts that element's sites, in the structure's order.", "Our list of phases has no other structure of this formula, so none was compared."], "structure": {"cell": {"a": 5.542, "c": 27.108}, "sites": [["Sr", "3a", 0, 0, 0], ["La", "3a", 0, 0, 0.1244], ["La", "3a", 0, 0, 0.501], ["La", "3a", 0, 0, 0.627], ["Pd", "3a", 0, 0, 0.3132], ["Pd", "3a", 0, 0, 0.8131], ["Pd", "9b", 0.166, 0.834, 0.3972], ["Pd", "9b", 0.1673, 0.8327, 0.8956]], "relaxed_in": "r²SCAN", "before_relaxation": {"source": "a guess, made by putting other elements into a known structure and scaling its cell", "space_group": "R3m", "cell": {"a": 5.551, "c": 27.244}, "sites": [["Sr", "3a", 0, 0, 0], ["La", "3a", 0, 0, 0.1241], ["La", "3a", 0, 0, 0.5015], ["La", "3a", 0, 0, 0.6275], ["Pd", "3a", 0, 0, 0.3133], ["Pd", "3a", 0, 0, 0.8132], ["Pd", "9b", 0.1659, 0.8341, 0.3972], ["Pd", "9b", 0.1672, 0.8328, 0.8958]]}}, "values": {"formation_energy_eV_per_atom": -0.774, "energy_above_hull_meV_per_atom": 36, "cohesive_energy_eV_per_atom": 4.64, "band_gap_eV": 0.0, "states_at_fermi_level_per_eV_per_atom": 0.45, "unenhanced_sommerfeld_coefficient_mJ_per_K2_per_mol_of_atoms": 1.06, "density_g_per_cm3": 9.37, "volume_Å3_per_atom": 20.03, "magnetic_order": "none", "dimensions_of_bonding": 3, "is_polar": true, "nearest_neighbours_Å": {"Pd–Pd": 2.75, "La–Pd": 3.22, "Sr–Pd": 3.25}, "neighbours": {"Sr": "12 Pd (6 at 3.25 and 6 at 3.27 Å) and 4 La (1 at 3.37 and 3 at 3.38 Å)", "La1": "12 Pd (6 at 3.22 and 6 at 3.25 Å), 1 Sr at 3.37 Å and 3 La at 3.41 Å", "La2": "12 Pd (9 at 3.23 and 3 at 3.25 Å) and 4 La (3 at 3.41 and 1 at 3.42 Å)", "La3": "12 Pd (3 at 3.23, 3 at 3.24 and 6 at 3.28 Å), 3 Sr at 3.38 Å and 1 La at 3.42 Å", "Pd1": "6 Pd at 2.78 Å, 3 La at 3.24 Å and 3 Sr at 3.25 Å [icosahedron]", "Pd2": "6 Pd at 2.75 Å and 6 La at 3.25 Å [icosahedron]", "Pd3": "6 Pd (1 at 2.75, 2 at 2.76 and 3 at 2.78 Å), 4 La (2 at 3.22 and 2 at 3.23 Å) and 2 Sr at 3.27 Å [icosahedron]", "Pd4": "6 Pd (1 at 2.75, 2 at 2.76 and 3 at 2.78 Å), 5 La (2 at 3.23, 1 at 3.25 and 2 at 3.28 Å) and 1 Sr at 3.25 Å [icosahedron]"}, "lowest_mixture_of_other_formulas": [{"formula": "La3Pd5", "space_group": "Fdd2", "share_of_atoms": 0.5, "formation_energy_eV_per_atom": -0.879, "structure_is_by_analogy": true}, {"formula": "LaPd3", "space_group": "Pm-3m", "share_of_atoms": 0.25, "formation_energy_eV_per_atom": -0.82, "structure_is_from": "the Materials Project"}, {"formula": "SrPd2", "space_group": "Fd-3m", "share_of_atoms": 0.25, "formation_energy_eV_per_atom": -0.661, "structure_is_from": "the Materials Project"}], "energy_above_that_mixture_meV_per_atom": 36}, "notes_on_the_results": {"notes": ["The formation energy is relative to fcc Sr (ferromagnetic in r²SCAN, unlike the real metal; the moments lower that metal by about 8 meV per Sr atom), double hcp La and fcc Pd (ferromagnetic in r²SCAN, unlike the real metal; the moments lower that metal by about 10 meV per Pd atom).", "No lower state came from starting with parallel or opposed spins."]}, "run_times": {"relaxation_and_ground_state": ["The learned potential PET-MAD, first guess at the structure, which DFT may not use (12 atoms): 15 s on 4 vCPUs (AMD EPYC).", "r²SCAN single point, 9 runs (12 atoms): from 23 s (196 k-points, light settings) to 81 s (196 k-points, spin-polarised, light settings) on 4 vCPUs, summing to 7.6 min.", "r²SCAN single point, 2 runs (24 atoms, 98 k-points, spin-polarised, light settings): 30 to 31 s each on 16 vCPUs (Intel Xeon).", "r²SCAN relaxation (12 atoms, 196 k-points, 5 steps): 12 s on 16 vCPUs (AMD EPYC).", "r²SCAN single point with band energies (12 atoms, 196 k-points, bands at 98 k-points): 12 s on 16 vCPUs (AMD EPYC).", "Together these used 54 vCPU-minutes."]}}